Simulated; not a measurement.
{"series": "Metals at charge +1 in amorphous TiSi₂O₆", "what_changes": "the metal", "about": "These values are gathered from the members' own records, and the series may have further members that aren't given here. A pair of members is compared in the methods that have both. The methods disagree on it if two put it in opposite orders, each by more than any stated margin, and it's otherwise too close to tell if one is within that margin. Signs are counted likewise. A percentage is null where the mean size is within the margin. Agreement between methods doesn't show that they're right.", "quantities": [{"quantity": "the barrier to moving 10 Å from the lowest site, in eV", "methods_and_checks": ["Plane-wave PAW DFT, at Γ, as means over one to four periodic amorphous cells. The cells were quenched by a learned potential, or built by bond switching with an assumed chemistry and annealed by one, and then relaxed by DFT. r²SCAN found the structures. The other methods are single points at its lowest sites and its one or two highest tops, and may themselves prefer others. DD-PBE0 is PBE0 with 1/ε∞ of exact exchange. The guest is one added atom, and a charge is the whole cell's. The barriers missed their check, as singly charged ions' barriers in SiO₂ and As₂Se₃ were about a quarter too low, and most other films and charges are unchecked. Cells scatter by about 20%, and barriers over 2.8 eV are usually too high, as lower chains are missed."], "members": [{"member": "Li", "note": "r²SCAN's cells give 0.89 and 0.69.", "r²SCAN": 0.79, "r²SCAN+rVV10": 0.78, "PBEsol": 0.71, "HSE06": 0.82, "DD-PBE0": 0.84}, {"member": "Na", "note": "r²SCAN's cells give 0.67 and 0.56.", "r²SCAN+rVV10": 0.61, "HSE06": 0.66, "DD-PBE0": 0.66}, {"member": "K", "r²SCAN": 1.35, "r²SCAN+rVV10": 1.33, "PBEsol": 1.21, "HSE06": 1.4}, {"member": "Cu", "note": "r²SCAN's cells give 0.83 and 0.95.", "r²SCAN+rVV10": 0.9, "PBEsol": 0.94, "HSE06": 0.85, "DD-PBE0": 0.86}, {"member": "Ga", "r²SCAN": 1.1, "r²SCAN+rVV10": 1.08, "PBEsol": 0.92, "HSE06": 1.2, "DD-PBE0": 1.25}, {"member": "Rb", "r²SCAN": 1.91, "r²SCAN+rVV10": 1.87, "PBEsol": 1.68, "HSE06": 2.0, "DD-PBE0": 1.99}, {"member": "Rh", "note": "r²SCAN's cells give 1.86 and 0.67.", "r²SCAN": 1.27, "r²SCAN+rVV10": 1.25, "PBEsol": 1.27, "HSE06": 1.24, "DD-PBE0": 1.21}, {"member": "Pd", "r²SCAN": 0.82, "DD-PBE0": 0.84}, {"member": "Ag", "note": "r²SCAN's cells give 0.65 and 0.50.", "r²SCAN": 0.58, "HSE06": 0.47}, {"member": "In", "r²SCAN": 1.48, "r²SCAN+rVV10": 1.46, "PBEsol": 1.3, "DD-PBE0": 1.64}, {"member": "Cs", "note": "Some have doubts on their state or path.", "r²SCAN": 2.5, "r²SCAN+rVV10": 2.46, "PBEsol": 2.18, "HSE06": 2.56, "DD-PBE0": 2.58}, {"member": "Ir", "note": "Some have doubts on their state or path.", "r²SCAN": 2.17, "r²SCAN+rVV10": 2.19, "PBEsol": 2.35, "HSE06": 2.25, "DD-PBE0": 2.31}, {"member": "Au", "r²SCAN": 1.22, "PBEsol": 1.24, "HSE06": 1.16}, {"member": "Tl", "r²SCAN": 1.64, "r²SCAN+rVV10": 1.61, "PBEsol": 1.42, "HSE06": 1.72, "DD-PBE0": 1.72}]}]}